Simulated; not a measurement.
{"fragment": "MoOCl3", "formula": "MoOCl3", "face": "tetragonal MoSi₂(110)", "about": "Part of a network of reactions for the thermal atomic layer deposition of MoSi2 on itself. The slab was cut from the crystal at rev-vdW-DF2's lattice (a = 3.215, c = 7.867 Å), and is 6.8 Å thick, with its lowest 50% of atoms held and Mo and Si outermost. In rev-vdW-DF2 its surface energy is 8% above that of the lowest face that was tried, (112), at chemical potentials midway between those of the film's equilibria with its two neighbouring solids. In rev-vdW-DF2's tests of this slab with Cl, CO and an adatom, a finer k-mesh than the energies' moved an energy of adsorption by up to 0.005 eV (0.2%), a wider cell (where the site was the same) by 0.007 eV (0.3%), and more held layers by 0.04 eV (2.1%), where the percentages are of those energies' mean size. The film is taken to be this form of the crystal, though it may grow in another, or be amorphous.", "method": "Plane-wave PAW DFT. rev-vdW-DF2 made the structures and vibrations, from starts that learned potentials proposed, and r²SCAN+rVV10, optB88-vdW and RPBE are single points on those structures. optB88-vdW is close kin to rev-vdW-DF2, so their agreement shows little, and RPBE has no dispersion, so it binds large fragments too weakly. A star marks what is adsorbed. Each fragment is alone in its cell on a clean face, where a film that grows is crowded and rough. Energies are electronic, with no zero-point energy unless they say so. The slab is Mo28Si56, with its lowest 42 atoms held, in a cell of 1.25 nm² by 22.5 Å, with a dipole correction. Its k-mesh is 2×2 shifted for structures and 3×3 for energies, which are extrapolated from a Gaussian smearing of 0.2 eV. Each energy had a search for lower electronic states. rev-vdW-DF2's also tested for a magnet, and the other methods have spin only where it found one. Free molecules and solids were relaxed in rev-vdW-DF2 too, in cells and meshes of their own, and each method has one cutoff for them and the slab. Atoms count as bonded within 1.22 times the sum of their covalent radii plus 0.1 Å, and hollows of different stacking aren't told apart. Wavenumbers are with the slab held still, so by the reduced mass the stretch of a bond to one of its atoms is too low, by up to about half where that atom is much the lighter.", "search": "The learned potential PET-MAD relaxed 112 starts, which were made by bringing the free molecule down onto the face, and as that could put its centre on the slab, 72 more that were docked. It then tried 96 changes to the lowest. Another learned potential relaxed 144 more starts. DFT relaxed 5 of the proposed structures.", "known_errors": ["Against 9 binding energies of H, O and small molecules on Ru, Rh and Ir, derived from measurements, the mean absolute error was 0.33 eV (29% of the mean size) in rev-vdW-DF2, 0.49 (43%) in r²SCAN+rVV10, 0.33 (29%) in optB88-vdW and 0.29 (25%) in RPBE. In rev-vdW-DF2, all of them were too strong. RPBE's error is mostly that of NH₃ and two alkanes, which it binds too weakly or not at all. In rev-vdW-DF2, 7 differences between them of over 0.2 eV (0.61 on average) were 25% off, and 100% had the right sign. So rev-vdW-DF2 missed our pass mark (0.2 eV and 25%, with differences under 50% off and 85% right in sign). Trends between faces are barely tested. No measured case had a halogen, a precursor or a large ligand, or was on Mo or a compound.", "In all 26 whole reactions that were checked against tabulated enthalpies (of metal halides, carbonyls and RuO₄), all four methods put the way from the gaseous precursor to the film too far uphill, by a mean 1.6 to 1.9 eV a molecule (47% to 57% of the mean size). Their spread doesn't show this error, and how it's shared among the steps is unknown.", "A random 75 early fragments were searched again, about three times as hard and from another seed. In rev-vdW-DF2 that found a state over 0.1 eV lower (3% of a mean formation energy) in 6 of them, by at most 0.8 eV. The larger ones among them had had about 50 to 65 starts on PET-MAD, where later ones have 112."], "first_starts_that_became_something_else_on_PET-MAD": {"MoOCl2* + Cl*": 10}, "adsorption_energy_eV": {"reaction": "MoOCl3(g) → MoOCl3*", "unpaired_electrons_in_the_gas": 1, "rev-vdW-DF2": -4.63, "r²SCAN+rVV10": -4.69, "optB88-vdW": -4.57, "RPBE": -2.73, "range": "1.96 eV, 47% of their mean size (0.12 eV without RPBE)", "signs": "agree"}, "formation_energy_eV": {"reaction": "Mo(solid) + 3 HCl(g) + H2O(g) → MoOCl3* + 2.5 H2(g)", "rev-vdW-DF2": -5.05, "r²SCAN+rVV10": -5.16, "optB88-vdW": -5.33, "RPBE": -3.37, "range": "1.96 eV, 41% of their mean size (0.28 eV without RPBE)", "signs": "agree"}, "desorption": {"about": "Whole, by detailed balance with an ideal gas, assuming that every collision sticks with no barrier, on 15 sites a nm². It may react sooner. The adsorbate's atoms vibrate harmonically on a rigid slab, with imaginary modes and those under 50 cm⁻¹ raised to that, which understates the entropy of what is loosely bound.", "°C": [200, 300, 400], "rev-vdW-DF2_zero_point_change_on_adsorbing_eV": 0.03, "free_energy_of_adsorption_at_10_Pa_eV": {"rev-vdW-DF2": [-3.07, -2.75, -2.44], "r²SCAN+rVV10": [-3.12, -2.81, -2.5], "optB88-vdW": [-3.01, -2.69, -2.38], "RPBE": [-1.16, -0.85, -0.54]}, "log10_rate_constant_per_s": {"rev-vdW-DF2": [-28.9, -20.5, -14.6], "r²SCAN+rVV10": [-29.5, -21.0, -15.0], "optB88-vdW": [-28.3, -20.0, -14.2], "RPBE": [-8.6, -3.8, -0.4], "range": [20.9, 17.2, 14.6], "range_without_RPBE": [1.2, 1.0, 0.8]}}, "in_rev-vdW-DF2": {"bonded": "Mo to 2 Mo and 2 Si; Cl to 1 Mo (×3); O to 1 Mo", "bonds_to_the_slab_Å": {"Mo1–Si(s)": [2.5, 2.5], "Mo1–Mo(s)": [2.87, 3.13], "Cl2–Mo(s)": [2.53], "Cl3–Mo(s)": [2.94], "Cl4–Mo(s)": [2.92], "O5–Mo(s)": [2.05]}, "own_bonds_Å": {"Mo1–Cl2": 2.5, "Mo1–Cl3": 2.46, "Mo1–Cl4": 2.46, "Mo1–O5": 1.82}, "bader_charge_e": -1.36, "bader_charges_e": {"Mo1": 1.22, "Cl2": -0.58, "Cl3": -0.54, "Cl4": -0.55, "O5": -0.91}, "work_function_eV": {"clean": 4.45, "with_it": 4.96}, "d_band_centre_of_the_bonded_atoms_when_clean_eV": -0.11, "largest_move_of_a_slab_atom_Å": 0.14, "wavenumbers_cm-1": "72 88 91 129 137 143 155 189 211 235 244 259 291 388 682", "poses_and_their_eV_above_it_on_the_structures_mesh": [["Mo to 2 Mo and 2 Si; Cl to 1 Mo (×3); O to 1 Mo", 0.0], ["Mo to 2 Mo and 2 Si; Cl to 1 Mo (×3); O to 1 Mo and 1 Si", 0.25], ["Mo to 2 Mo and 2 Si; Cl to 1 Mo (×3); O to 1 Mo", 0.3], ["Mo to 2 Mo and 2 Si; Cl to 1 Mo (×3)", 0.4], ["Mo to 2 Mo and 2 Si; Cl to 1 Mo (×3)", 0.63]], "structure_Å": "Mo1 0.00 0.00 2.00; Cl2 0.47 2.40 2.52; Cl3 2.39 -0.37 2.45; Cl4 -2.36 0.56 2.44; O5 -0.35 -1.79 2.07; Si(s) 1.36 -0.06 -0.10; Si(s) -1.28 0.45 -0.11; Mo(s) 0.46 2.36 -0.01; Mo(s) -0.39 -2.05 0.03; Mo(s) 3.85 -0.60 -0.09; Mo(s) -3.79 0.88 -0.09"}, "run_times": ["a search for a fragment's poses with the learned potential PET-MAD (89 atoms): 987 s on 16 vCPUs (Intel Xeon).", "relaxations with a learned potential, and not DFT (89 atoms): 23 s on one shared H100.", "rev-vdW-DF2 relaxation of a slab, 6 runs (84 to 89 atoms): 23 to 414 s each on 16 vCPUs (AMD EPYC, Intel Xeon).", "rev-vdW-DF2 single point on a slab, with a search for lower electronic states, 3 runs (84 to 89 atoms): 35 to 542 s each on 16 vCPUs (AMD EPYC, Intel Xeon).", "r²SCAN+rVV10 single point on a slab, with a search for lower electronic states, 2 runs (84 to 89 atoms): 152 to 251 s each on 16 vCPUs (Intel Xeon).", "optB88-vdW single point on a slab, with a search for lower electronic states, 2 runs (84 to 89 atoms): 63 to 120 s each on 16 vCPUs (Intel Xeon).", "RPBE single point on a slab, with a search for lower electronic states, 2 runs (84 to 89 atoms): 30 to 101 s each on 16 vCPUs (AMD EPYC, Intel Xeon).", "rev-vdW-DF2 force constants of an adsorbate by finite differences in the DFT code (89 atoms): 651 s on 16 vCPUs (Intel Xeon)."]}